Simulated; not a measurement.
{"formula": "Y3Si3O10F", "space_group": "P2_1/c", "property": "large polarons", "method": {"name": "r²SCAN, by Fröhlich's model and Feynman's solution of it, from the band masses, the Born charges and the vibrations at Γ", "program": "dft", "known_error": "In our tests on six simple semiconductors and halides, the electrons' coupling lay within 20% of the value that follows from measurements in five (listed by Devreese, arXiv:cond-mat/0004497) and was half of it in CuCl (whose measured phonon we took from memory), and holes, edges of d or f bands and compounds of Pb, Bi or Po weren't tested."}, "notes": ["Masses are in electron masses, at the polar phonons' energy from each band edge, and α is the Fröhlich coupling. The model leaves out short-range forces, which can trap a carrier whatever its α.", "Here k is in the reciprocal vectors of the cell that is given.", "The remaining notes are on the crystal's structure and ground state.", "The gap in r²SCAN is typically 20 to 30% too narrow, by our tests."], "values": {"electron_frohlich_coupling": 2.65, "electron_polaron_binding_meV": 183, "electron_polaron_mass_m_e": 1.1, "hole_frohlich_coupling": null, "hole_polaron_binding_meV": null, "hole_polaron_mass_m_e": null, "mean_longitudinal_polar_phonon_meV": 66}, "structure": {"cell": {"a": 7.331, "b": 11.161, "c": 11.934, "beta": 120.31}, "sites": [["Y", "4e", 0.0942, 0.2293, 0.1887], ["Y", "4e", 0.2444, 0.0318, 0.9817], ["Y", "4e", 0.3051, 0.098, 0.5039], ["Si", "4e", 0.2143, 0.5378, 0.2083], ["Si", "4e", 0.2165, 0.5862, 0.7407], ["Si", "4e", 0.3781, 0.7452, 0.1112], ["O", "4e", 0.0064, 0.6045, 0.1924], ["O", "4e", 0.011, 0.144, 0.8032], ["O", "4e", 0.1513, 0.0246, 0.1379], ["O", "4e", 0.1546, 0.0885, 0.6295], ["O", "4e", 0.2139, 0.6807, 0.4835], ["O", "4e", 0.3035, 0.6093, 0.1234], ["O", "4e", 0.3501, 0.55, 0.8918], ["O", "4e", 0.3875, 0.6772, 0.7317], ["O", "4e", 0.3957, 0.5218, 0.361], ["O", "4e", 0.3965, 0.2274, 0.3798], ["F", "4e", 0.2554, 0.2153, 0.0602]], "relaxed_in": "r²SCAN", "starting_structure": "a measured one from the Crystallography Open Database"}, "ground_state": {"method": "r²SCAN", "program": "dft", "energy_above_hull_meV_per_atom": 0, "magnetic_order": "none"}, "notes_on_the_results": {"notes": ["ε∞ is 3.07 and ε₀ is 9.62, and 1/ε∞ − 1/ε₀, as a mean over directions, is 0.221. The longitudinal polar modes that screen most lie between 32 and 133 meV. One mean stands for them only roughly.", "Electrons, at Γ: the conductivity mass is 0.64, and α uses ⟨√m⟩² = 0.64. Summed over the polar modes, α is 2.65, and with a mean phonon of 66 meV the length √(ħ/2mω) is 9.4 Å. The polaron is bound by 183 meV, and its mass is 1.1.", "Holes, at the zone-boundary point k = (0.5, 0, 0): their bands are flat in some direction, so they have no mass, and the model doesn't apply."]}, "run_times": {"this_property": ["r²SCAN DFPT Γ-point phonons, permittivity and Born charges with their ground state (68 atoms, 12 k-points, further k-points of its own for the field's response): 8.9 min on 16 vCPUs (Intel Xeon).", "r²SCAN single point with band energies, 3 runs (68 atoms, 12 k-points): from 36 s (bands at 10 k-points) to 2.0 min (bands at 105 k-points) on 16 vCPUs, summing to 3.6 min.", "Together these used 3.3 vCPU-hours."]}}